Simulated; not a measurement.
{"formula": "Ce3ONSe2", "space_group": "C2/m", "property": "electric field gradients and quadrupole couplings", "method": {"name": "r²SCAN", "program": "dft", "known_error": "In our tests on 74 crystals, none a known magnet or with a U, 83 quadrupole couplings lay typically 10% from the measured ones, but small ones can be far off, and in four salts with nearly degenerate d orbitals Fe's Mössbauer splittings were mostly 1.6 to 3 times too large."}, "notes": ["The gradients are for atoms at rest. Vzz is the tensor's principal value of largest size. A coupling is the size of eQVzz/h, for the isotope's tabulated quadrupole moment Q (Stone, IAEA, INDC(NDS)-0833, 2021). A site's number counts its element's sites in the structure's order.", "Spin–orbit coupling is left out, which can move the gradients at and beside Ce. In our tests it moved some heavy elements' by next to nothing, and Bi's in Bi₂Se₃ by over half.", "The gradients are those of the magnetic state, whose order, uneven filling of the orbitals or slight distortion can give a site a gradient or an asymmetry that the structure's symmetry forbids. Where it makes a site's atoms differ, the largest is given. An NQR line leaves out the hyperfine field of that order, which would split it.", "The remaining notes are on the crystal's structure and ground state.", "r²SCAN leaves the 4f electron of trivalent Ce at the Fermi level, which can make an insulator a metal. A partly filled 4f shell has several states in r²SCAN, and a calculation can end in one that is up to 0.1 eV per atom above the lowest.", "Beside the open 4f shell of trivalent Ce, Eu or Yb, the gap in r²SCAN usually opens at the 4f levels, and was 4 to 8 times too narrow in our tests on five oxides.", "r²SCAN can choose the wrong magnetic order, or give one to a crystal that really has none."], "caution": "Some of these results are doubtful; see the notes after them.", "values": {"sites": {"Ce1": {"Vzz_1e21_V_per_m2": null}, "Ce2": {"Vzz_1e21_V_per_m2": null}, "Ce3": {"Vzz_1e21_V_per_m2": null}, "O": {"Vzz_1e21_V_per_m2": -1.32, "asymmetry": 0.53, "isotope": "17O", "quadrupole_coupling_size_MHz": 0.815, "highest_NQR_line_MHz": 0.233}, "N": {"Vzz_1e21_V_per_m2": -0.96, "asymmetry": 0.15, "Vzz_axis": "at 30° to its shortest bond (to Ce)", "isotope": "14N", "quadrupole_coupling_size_MHz": 0.476, "highest_NQR_line_MHz": 0.375}, "Se1": {"Vzz_1e21_V_per_m2": 3.62, "asymmetry": 0.66}, "Se2": {"Vzz_1e21_V_per_m2": 1.85, "asymmetry": 0.36}}}, "structure": {"cell": {"a": 15.909, "b": 4.089, "c": 9.806, "beta": 91.86}, "sites": [["Ce", "4i", 0.0222, 0, 0.2779], ["Ce", "4i", 0.2116, 0, 0.6729], ["Ce", "4i", 0.3869, 0, 0.0437], ["O", "4i", 0.4764, 0, 0.8506], ["N", "4i", 0.1098, 0, 0.8215], ["Se", "4i", 0.2015, 0, 0.1581], ["Se", "4i", 0.384, 0, 0.4981]], "relaxed_in": "r²SCAN", "starting_structure": "a guess, made by putting other elements into another crystal's structure, and relaxing or resizing it with learned potentials"}, "ground_state": {"method": "r²SCAN", "program": "dft", "energy_above_hull_meV_per_atom": 2, "magnetic_order": "ferromagnetic", "kind_of_order_is_decided_in_this_method": false}, "notes_on_the_results": {"notes": ["In 10²¹ V/m², Vzz comes out as +14.3 (asymmetry 0.58) at Ce1, −7.57 (asymmetry 0.25) at Ce2 and +5.62 (asymmetry 0.82) at Ce3. That isn't given as a value, since the f shell may be partly filled, and this calculation can't be relied on for which of its orbitals are filled.", "By Löwdin's projections, N's p orbital along the axis of Vzz holds 1.36 electrons, and the two across it 1.36 each on average. These counts move charge from anions to cations, so they compare only between sites with like neighbours, and to about 0.03 electron. In our tests an imbalance of under 0.2 electron followed the gradient poorly.", "Where the asymmetry is near 1, Vzz's sign and axis say little.", "The remaining notes are on the crystal's structure and ground state.", "One structure of this formula that might lie lower, Ce₃ONSe₂ (from the Materials Project, space group Cm, with 21 atoms in its primitive cell), went uncalculated, so the energy above the hull may be too low.", "The magnetic order is undecided, since an order that lay near or below parallel spins in rougher runs has no final run on this structure.", "A distortion to a lower symmetry shifts atoms by up to 0.01 Å, which is averaged out in the structure that is given."]}, "run_times": {"this_property": ["r²SCAN single point with electric field gradients, with its SCF unconverged, 2 runs (28 atoms, 64 k-points, spin-polarised): 13 to 20 min each on 16 vCPUs (Intel Xeon).", "r²SCAN single point with electric field gradients (28 atoms, 64 k-points, spin-polarised): 73 min on 32 vCPUs (Intel Xeon).", "r²SCAN single point, with its SCF unconverged (28 atoms, 64 k-points, spin-polarised): 19 min on 16 vCPUs (Intel Xeon).", "r²SCAN single point (28 atoms, 64 k-points, spin-polarised): 55 min on 32 vCPUs (Intel Xeon).", "Together these used 82 vCPU-hours."]}}